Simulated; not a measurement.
{"formula": "EuCuF6", "space_group": "R-3", "property": "relaxed structure and formation energy", "method": {"name": "r²SCAN", "program": "dft", "known_error": "On oxides and halides in our tests, it missed measured formation enthalpies by 0.07 eV per atom and volumes by 1% on average. Its competing phases and elements may have used any of our builds. Put on one zero, their energies agreed within 0.13 meV per atom in nine of ten, but about one magnetic run in fifty ended in another state."}, "notes": ["A learned potential took the relaxation's first steps, and DFT finished it. No distortion of lower symmetry was looked for, except any that an order of spins or orbitals brings, so the crystal may be unstable against one.", "The hull is built from a list of measured and predicted phases of these elements, in the same method. Most of those were relaxed by a learned potential and then loosely by DFT, which in a few left the potential's cell as it was.", "In our tests the cohesive energies of 22 transition metals missed by 0.4 eV per atom on average, and a compound carries its elements' errors in proportion.", "The formation energy is relative to distorted bcc Eu (antiferromagnetic in r²SCAN), fcc Cu and F₂ molecules.", "Our list of phases has no other structure of this formula, so none was compared.", "r²SCAN puts Eu's filled 4f levels too high, which narrows the gap of a compound of divalent Eu or closes it, and its volume can be 5% too small. It also binds trivalent Eu too weakly, by about 0.6 eV for each Eu atom beyond its usual error, in our test against measurement.", "Its gap is called direct or indirect in the zone of the magnetic cell, which is twice as large as the crystal's primitive cell and folds its bands.", "Beside the open 4f shell of trivalent Ce, Eu or Yb, the gap in r²SCAN usually opens at the 4f levels, and was 4 to 8 times too narrow in our tests on five oxides.", "r²SCAN can choose the wrong magnetic order, or give one to a crystal that really has none."], "caution": "Some of these results are doubtful; see the notes after them.", "values": {"formation_energy_eV_per_atom": -2.769, "energy_above_hull_meV_per_atom": 60, "cohesive_energy_eV_per_atom": 4.19, "band_gap_eV": 0.88, "gap_is_direct": false, "least_direct_gap_eV": 0.93, "density_g_per_cm3": 4.88, "volume_Å3_per_atom": 14.0, "magnetic_order": "antiferromagnetic", "kind_of_order_is_decided_in_this_method": true, "net_moment_μB_per_formula_unit": 0.0, "dimensions_of_bonding": 3, "is_polar": false, "nearest_neighbours_Å": {"Cu–F": 1.88, "Eu–F": 2.24}, "neighbours": {"Eu": "6 F at 2.24 Å [EuF₆ octahedron]", "Cu": "6 F at 1.88 Å [CuF₆ octahedron]", "F": "1 Cu at 1.88 Å and 1 Eu at 2.24 Å"}, "shortest_distances_of_other_pairs_Å": {"Eu–Cu": 3.84}, "lowest_mixture_of_other_formulas": [{"formula": "CuF3", "space_group": "R-3c", "share_of_atoms": 0.5, "formation_energy_eV_per_atom": -1.662, "structure_is_from": "our own calculations"}, {"formula": "EuF3", "space_group": "P6_3cm", "share_of_atoms": 0.5, "formation_energy_eV_per_atom": -3.995, "structure_is_by_analogy": true}], "energy_above_that_mixture_meV_per_atom": 60}, "structure": {"cell": {"a": 5.181, "c": 14.459}, "sites": [["Eu", "3a", 0, 0, 0], ["Cu", "3b", 0, 0, 0.5], ["F", "18f", 0.0364, 0.3742, 0.2431]], "relaxed_in": "r²SCAN", "before_relaxation": {"source": "a calculated one from the Alexandria database", "space_group": "R-3", "cell": {"a": 5.555, "c": 14.385}, "sites": [["Eu", "3a", 0, 0, 0], ["Cu", "3b", 0, 0, 0.5], ["F", "18f", 0.034, 0.4117, 0.2432]]}}, "notes_on_the_results": {"notes": ["Through its 6 F, Eu shares corners with 6 Cu. Through its 6 F, Cu shares corners with 6 Eu.", "The EuF₃ in the mixture lies 3 meV per atom below a measured form, which is in space group Pnma (COD 1532444).", "Its Eu has a moment of about 6 μB, which marks it as trivalent, or nearly so. The real trivalent ion has no moment in its ground state, since its orbital moment, which is left out here, cancels its spin. r²SCAN also puts its one empty majority-spin 4f level at or just above the Fermi level, which closes any real gap or makes it far too narrow.", "In its magnetic order, a distortion strains the crystal by up to 3.0% and shifts atoms by up to 0.06 Å, which is averaged out in the structure that is given."]}, "run_times": {"relaxation_and_ground_state": ["The learned potential PET-OMat, first guess at the structure, which DFT may not use (8 atoms): 12 s on 4 vCPUs (AMD EPYC).", "r²SCAN single point, 8 runs (spin-polarised): from 8 s (8 atoms, 196 k-points, light settings) to 28 s (8 atoms, 432 k-points) on 4 vCPUs (Intel Xeon), summing to 2.2 min.", "r²SCAN single point, 14 runs (spin-polarised): from 6 s (16 atoms, 100 k-points, light settings) to 31 s (16 atoms, 216 k-points) on 16 vCPUs, summing to 4.3 min.", "r²SCAN relaxation, 3 runs (spin-polarised): from 13 s (16 atoms, 80 k-points, 7 steps) to 31 s (16 atoms, 80 k-points, 6 steps) on 16 vCPUs, summing to 59 s.", "r²SCAN relaxation (8 atoms, 196 k-points, spin-polarised, 5 steps): 34 s on 16 vCPUs (Intel Xeon).", "r²SCAN single point with band energies, 2 runs (16 atoms, 216 k-points, spin-polarised): 21 s (bands at 305 k-points) and 33 s (bands at 62 k-points) on 16 vCPUs.", "Together these used 2.0 vCPU-hours."]}}